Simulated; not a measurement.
{"formula": "K2Sc2HfTe6", "space_group": "C2/m", "property": "electric field gradients and quadrupole couplings", "method": {"name": "r²SCAN+rVV10", "program": "dft", "known_error": "In our tests on 74 crystals, 83 quadrupole couplings of various elements lay typically 10% from the measured ones, and within 25% four times in five, though small ones can be far off."}, "notes": ["The gradients are for atoms at rest. Vzz is the tensor's principal value of largest size. A coupling is the size of eQVzz/h, for the isotope's tabulated quadrupole moment Q (Stone, IAEA, INDC(NDS)-0833, 2021). A site's number counts its element's sites in the structure's order.", "Spin–orbit coupling is left out, which can move the gradients at and beside Hf and Te. In our tests it moved some heavy elements' by next to nothing, and Bi's in Bi₂Se₃ by over half.", "The remaining notes are on the crystal's structure and ground state.", "Without spin–orbit coupling, a narrow gap in r²SCAN+rVV10 of a compound of Sb, Te, Hg or Tl can be too wide as well as too narrow.", "With spin–orbit coupling a gap in r²SCAN+rVV10 is usually too narrow, so it needn't be nearer the real one than the gap without."], "caution": "Some of these results are doubtful; see the notes after them.", "structure": {"cell": {"a": 7.218, "b": 12.491, "c": 8.621, "beta": 106.48}, "sites": [["K", "4g", 0, 0.1673, 0], ["Sc", "4h", 0, 0.3317, 0.5], ["Hf", "2c", 0, 0, 0.5], ["Te", "4i", 0.2646, 0, 0.3006], ["Te", "8j", 0.2348, 0.163, 0.7013]], "relaxed_in": "r²SCAN+rVV10", "starting_structure": "a calculated one from the Alexandria database"}, "values": {"sites": {"K": {"Vzz_1e21_V_per_m2": -1.13, "asymmetry": 0.02, "isotope": "39K", "quadrupole_coupling_size_MHz": 1.64, "highest_NQR_line_MHz": 0.822}, "Sc": {"Vzz_1e21_V_per_m2": -0.71, "asymmetry": 0.18, "Vzz_axis": "at 56° to its shortest bond (to Te)", "isotope": "45Sc", "quadrupole_coupling_size_MHz": 3.77, "highest_NQR_line_MHz": 0.805}, "Hf": {"Vzz_1e21_V_per_m2": -3.69, "asymmetry": 0.52, "isotope": "177Hf", "quadrupole_coupling_size_MHz": 301, "highest_NQR_line_MHz": 62.6}, "Te1": {"Vzz_1e21_V_per_m2": 3.28, "asymmetry": 0.92}, "Te2": {"Vzz_1e21_V_per_m2": 2.56, "asymmetry": 0.97}}}, "ground_state": {"method": "r²SCAN+rVV10", "program": "dft", "energy_above_hull_meV_per_atom": 7, "magnetic_order": "none"}, "notes_on_the_results": {"notes": ["Where the asymmetry is near 1, Vzz's sign and axis say little."]}, "run_times": {"this_property": ["r²SCAN+rVV10 single point with electric field gradients (11 atoms, 100 k-points): 12 s on 16 vCPUs (Intel Xeon)."]}}